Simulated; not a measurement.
{"formula": "Y5PTe5", "space_group": "C2/m", "property": "plasma frequency and Fermi velocity", "method": {"name": "r²SCAN+rVV10", "program": "The DFT code and BoltzTraP2 26.3.1", "known_error": "In our tests on 28 metals, its plasma frequencies missed the measured ones by 13% in the median and were mostly too high, most of all in the magnets Fe and FeSn, at 1.7 and 2.6 times the measured."}, "notes": ["BoltzTraP2 interpolated the bands from 472 irreducible k-points. The sums over the Fermi surface are at 300 K, without spin–orbit coupling. The plasma frequency is Drude's, unscreened. All electrons are taken to have one mean free path λ, which isn't calculated. Correlations that make electrons heavier are left out."], "structure": {"cell": {"a": 13.502, "b": 6.052, "c": 8.5, "beta": 108.79}, "sites": [["Y", "2a", 0, 0, 0], ["Y", "4i", 0.3449, 0, 0.1562], ["Y", "4i", 0.3465, 0, 0.6872], ["P", "2b", 0, 0.5, 0], ["Te", "2d", 0, 0.5, 0.5], ["Te", "4i", 0.1627, 0, 0.8221], ["Te", "4i", 0.1714, 0, 0.3367]], "relaxed_in": "r²SCAN+rVV10", "starting_structure": "a calculated one from the Alexandria database"}, "values": {"plasma_frequency_eV": 3.22, "rms_fermi_velocity_1e5_m_per_s": 5.93, "resistivity_times_mean_free_path_1e-16_ohm_m2": 29.0, "lowest_plasma_frequency_eV": 2.8, "highest_plasma_frequency_eV": 3.65, "resistivity_times_mean_free_path_along_best_axis_1e-16_ohm_m2": 24.5, "resistivity_times_mean_free_path_along_worst_axis_1e-16_ohm_m2": 35.9}, "ground_state": {"method": "r²SCAN+rVV10", "program": "dft", "energy_above_hull_meV_per_atom": 30, "magnetic_order": "none"}, "notes_on_the_results": {"notes": ["The plasma frequency is 3.65 eV along b, 3.17 at 14° from the normal to the ab plane and 2.80 at 14° from a, with a root mean square of 3.22. On their own k-mesh, these sums have 0.34 states per eV and atom at the Fermi level.", "The resistivity times λ is 24.5 × 10⁻¹⁶ Ω m² along b, 28.7 at 10° from the normal to the ab plane and 35.9 at 10° from a, with a harmonic mean of 29.0."]}, "run_times": {"this_property": ["r²SCAN+rVV10 single point with band energies, 5 runs (11 atoms, 135 k-points): from 9 s (bands at 72 k-points) to 24 s (bands at 320 k-points) on 16 vCPUs (AMD EPYC), summing to 82 s.", "BoltzTraP2, band interpolation and Boltzmann transport, 3 runs (11 atoms, 4 bands): from 4 s (72 irreducible k-points) to 4 s (472 irreducible k-points) on 4 vCPUs (Intel Xeon), summing to 12 s.", "Together these used 23 vCPU-minutes."]}}